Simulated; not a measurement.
{"formula": "NaTl2US4", "space_group": "P2/m", "property": "band gap", "method": {"name": "HSE06, without phonons or spin–orbit coupling", "program": "dft", "known_error": "We have no test on such magnets, and in our tests on four magnetic dioxides of actinides HSE06 missed the measured gap by 0.3 eV on average."}, "notes": ["Whether the gap is direct is judged in the zone of the magnetic cell, which is twice as large as the crystal's primitive cell and folds its bands.", "Spin–orbit coupling, which is left out, splits a partly filled f shell, and may change this gap markedly.", "The remaining notes are on the crystal's structure and ground state.", "A partly filled 5f shell has several states in r²SCAN, and a calculation can end in one that is up to 0.1 eV per atom above the lowest, with another gap and another ranking of the magnetic orders.", "The ground state's moments on uranium are the spins alone, without the orbital moments that spin–orbit coupling brings. The real moments on uranium, and their order, may be quite different, or they may vanish.", "r²SCAN puts the filled 5f levels of uranium too high and the empty ones too low, so the real gap may be much wider than r²SCAN's.", "r²SCAN+rVV10 can choose the wrong magnetic order, or give one to a crystal that really has none."], "values": {"band_gap_eV": 1.53, "gap_type": "indirect", "least_direct_gap_eV": 1.57, "band_gap_with_spin_orbit_eV": null}, "structure": {"cell": {"a": 6.842, "b": 4.066, "c": 7.695, "beta": 107.11}, "sites": [["Na", "1a", 0, 0, 0], ["Tl", "1f", 0, 0.5, 0.5], ["Tl", "1g", 0.5, 0, 0.5], ["U", "1e", 0.5, 0.5, 0], ["S", "2m", 0.2846, 0, 0.8019], ["S", "2n", 0.2681, 0.5, 0.2022]], "relaxed_in": "r²SCAN+rVV10", "starting_structure": "a calculated one from the Alexandria database"}, "ground_state": {"method": "r²SCAN+rVV10", "program": "dft", "energy_above_hull_meV_per_atom": 13, "band_gap_eV": 0.8, "band_gap_with_spin_orbit_eV": 0.56, "magnetic_order": "antiferromagnetic"}, "notes_on_the_results": {"notes": ["HSE06 with spin–orbit coupling isn't set up here for magnets. The change that the coupling makes in r²SCAN+rVV10 would leave a gap of 1.30 eV, but what it does to this partly filled shell there needn't hold in HSE06."]}, "run_times": {"this_property": ["HSE06 single point with band energies, 2 runs (16 atoms, 3×3×3 k-mesh, bands at 6 k-points, spin-polarised): 4.7 to 8.3 min each on 16 vCPUs (AMD EPYC).", "PBEsol+U single point, 2 runs (16 atoms, 9 k-points, spin-polarised): 8 to 14 s each on 4 vCPUs (AMD EPYC).", "PBEsol+U search for the lowest filling of the orbitals (16 atoms, 9 k-points, spin-polarised, light settings): 18 s on 4 vCPUs (Intel Xeon).", "Together these used 3.5 vCPU-hours."]}}